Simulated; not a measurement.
{"formula": "Sc5Sn3", "space_group": "P6_3/mcm", "property": "relaxed structure and ground state", "method": {"name": "PBE", "program": "VASP 6.6.1", "in_general": "The crystal is relaxed with density functional theory in VASP, a plane-wave PAW code, using PBE, a GGA functional, with spin. DFT starts from a learned potential's guess (PET-MAD or PET-OMat) where that lies near the starting structure, and from the starting structure too where the guess goes far. A few collinear magnetic orders are tried wherever a moment survives, and the relaxation keeps the starting symmetry unless such an order lowers it. All this is at 0 K, for perfectly ordered crystals, without zero-point energy, spin–orbit coupling, a Hubbard U or long-range dispersion forces. VASP gives the energies, forces and stresses, and our own optimiser moves the atoms and the cell, with the stress corrected for the finite cutoff."}, "values": {"volume_Å3_per_atom": 23.58, "density_g_per_cm3": 5.11, "formation_energy_eV_per_atom": -0.684, "band_gap_eV": 0.0, "magnetic_order": "none"}, "structure": {"cell": {"a": 8.451, "c": 6.101}, "sites": [["Sc", "4d", "1/3", "2/3", 0], ["Sc", "6g", 0.2363, 0, 0.25], ["Sn", "6g", 0.6054, 0, 0.25]], "relaxed_in": "PBE", "starting_structure": "a measured one from the Crystallography Open Database", "before_relaxation": {"space_group": "P6_3/mcm", "cell": {"a": 8.35, "c": 6.055}, "sites": [["Sc", "4d", "1/3", "2/3", 0], ["Sc", "6g", 0.2376, 0, 0.25], ["Sn", "6g", 0.6049, 0, 0.25]]}}, "measured": ["Measured at an unlisted temperature: a = 8.350 Å and c = 6.055 Å (Derkach et al., Zeitschrift für Kristallographie - New Crystal Structures 212, 290, 1997; COD 8104090). The relaxed volume is 3.2% larger. In the measured cell, the relaxed fractional coordinates put every atom within 0.02 Å of its measured place."], "notes_on_the_results": {"notes": ["Relaxed Sc₅Sn₃: space group P6_3/mcm, 16 atoms in the primitive cell, 23.58 Å³ per atom, 5.11 g/cm³", "Neighbours: Sc1 has 6 Sn at 3.01 Å and 8 Sc (2 at 3.05 and 6 at 3.64 Å). Sc2 has 5 Sn (2 at 2.91, 1 at 3.12 and 2 at 3.33 Å) and 10 Sc (2 at 3.46, 4 at 3.64 and 4 at 3.65 Å). Sn has 9 Sc at 2.91 to 3.33 Å and 2 Sn at 3.53 Å.", "Formation energy: −0.684 eV per atom, from hcp Sc (space group P6_3/mmc) and grey Sn (space group Fd-3m).", "Magnetism: no moments. No lower state came from starting with parallel spins.", "Band gap (PBE): none, so it is a metal. The density of states at the Fermi level, averaged over about 0.1 eV, is 0.69 per eV per atom."]}, "run_times": {"this_calculation": ["VASP, PBE single point, 4 runs (16 atoms): from 60 s (96 k-points, light settings) to 2.7 min (175 k-points) on 32 vCPUs, summing to 7.2 min.", "The learned potential PET-OMat, finite-difference Hessian to precondition DFT's relaxation (16 atoms): 9 s on 4 vCPUs (AMD EPYC).", "VASP, PBE relaxation (16 atoms, 80 k-points, 2 steps): 2.5 min on 32 vCPUs (AMD EPYC).", "VASP, PBE single point with band energies (16 atoms, 175 k-points, bands at 64 k-points): 10 min on 32 vCPUs (AMD EPYC).", "Together these used 10 vCPU-hours."]}}